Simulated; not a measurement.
{"formula": "Y3Ga5O12", "space_group": "Ia-3d", "property": "sound speeds, the Debye temperature, and rough estimates of the thermal conductivity", "method": {"name": "Christoffel's equation for sound, starting from the crystal as relaxed in rev-vdW-DF2", "program": "VASP 6.6.1", "run_in": "rev-vdW-DF2", "by_quantity": ["Debye temperature, longitudinal speed of sound, transverse speed of sound: rev-vdW-DF2, from the elastic constants"], "in_general": "The elastic constants, from strained cells in the ground state's own method, give the speeds and the Debye temperature. Cahill's model gives the conductivity of a glass, and Slack's formula a rough one for the crystal, with no scattering calculated and the anharmonicity guessed from Poisson's ratio. In our test on 51 measured crystals, with r²SCAN's elastic constants, Slack's was typically off by a factor of 2.6, either way. The ground state's own program gives the stresses. Our own scripts fit the elastic constants to them, and apply the published formulas."}, "structure": {"cell": {"a": 12.346}, "sites": [["Y", "24c", 0.125, 0, 0.25], ["Ga", "16a", 0, 0, 0], ["Ga", "24d", 0.375, 0, 0.25], ["O", "96h", 0.027, 0.0564, 0.6503]], "relaxed_in": "rev-vdW-DF2", "starting_structure": "a measured one from the Crystallography Open Database"}, "values": {"longitudinal_sound_speed_of_a_polycrystal_in_km/s": 6.92, "shear_sound_speed_of_a_polycrystal_in_km/s": 3.82, "Debye_mean_of_the_sound_speeds_in_km/s": 4.25, "highest_sound_speed_in_any_direction_in_km/s": 6.99, "lowest_sound_speed_in_any_direction_in_km/s": 3.68, "acoustic_impedance_of_a_polycrystal_in_MRayl": 39.5, "Debye_temperature_from_the_elastic_constants_in_K": 557, "least_lattice_thermal_conductivity_at_300_K_by_Cahill's_model_in_W/(m_K)": 1.26, "lattice_thermal_conductivity_at_300_K_by_Slack's_formula_in_W/(m_K)": 3.2}, "notes_on_the_results": {"notes": ["Sound, from the elastic constants by VASP's rev-vdW-DF2: in a polycrystal 6.92 km/s lengthwise and 3.82 in shear, from a bulk modulus of 163 GPa, a shear modulus of 83.0 GPa and a density of 5.70 g/cm³. Its acoustic impedance is 39.5 MRayl.", "The three waves' speeds in km/s are 6.83, 3.91 and 3.91 along a. Over all directions they range from 3.68 to 6.99.", "Debye temperature: 557 K, from a mean speed of 4.25 km/s, which is over the single crystal's directions and weights the slowest waves most.", "Cahill's model gives 1.26 W/(m K) at 300 K for the conductivity that its lattice would have as a glass, which is roughly the least that it could have.", "Slack's formula gives 3.2 W/(m K) at 300 K, for 80 atoms in the primitive cell and a Grüneisen parameter of 1.67, which is only guessed from Poisson's ratio, 0.28. No scattering of phonons was calculated."]}, "run_times": {"this_calculation": ["The learned potential PET-OMat, finite-difference Hessian to precondition DFT's relaxation, 2 runs (80 atoms): 18 to 19 s each on 4 vCPUs (Intel Xeon).", "VASP, rev-vdW-DF2 relaxation in a fixed cell for the elastic constants, 2 runs (80 atoms, 3×3×3 k-mesh, 8 steps): 93 min to 2.2 h each on 32 vCPUs (Intel Xeon).", "Together these used 121 vCPU-hours."]}}